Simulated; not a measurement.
{"formula": "CaNi", "space_group": "R-3m", "property": "magnetic ground state among collinear orders", "method": {"name": "r²SCAN+rVV10", "program": "dft", "known_error": "On metals of V to Ni other than oxides and halides in our tests, it told rightly whether a magnet has a net moment or is an antiferromagnet in 82 of 96, made strong magnets' net moments 14% too large on average, and gave moments to 13 of 22 that have no magnetic order. Its competing phases and elements may have used one too. Put on one zero, their energies agreed within 0.13 meV per atom in nine of ten, but about one magnetic run in fifty ended in another state."}, "notes": ["The moments are spins alone, and a site's is that within a sphere whose radius is about 0.4 of its atom's shortest bond.", "The polarisation is averaged over about 0.1 eV.", "Moments that are too large can reverse the polarisation's sign, as they do in iron.", "In our tests, without rVV10, r²SCAN made most magnetic metals' net moments too large, a few by over half. A weak moment can be several times too large, and even a large one may not be real."], "caution": "Some of these results are doubtful; see the notes after them.", "structure": {"cell": {"a": 3.919, "c": 21.954}, "sites": [["Ca", "6c", 0, 0, 0.086], ["Ni", "6c", 0, 0, 0.3331]], "relaxed_in": "r²SCAN+rVV10", "starting_structure": "a calculated one from the Alexandria database"}, "values": {"magnetic_order": "ferromagnetic", "kind_of_order_is_decided_in_this_method": false, "net_moment_μB_per_formula_unit": 0.11, "magnetisation_T": 0.027, "site_moments_μB": {"Ni": 0.15}, "spin_polarisation_at_fermi_level_percent": 30, "list_of_orders": [{"order": "parallel spins", "energy_meV_per_magnetic_atom": 0}, {"order": "spins opposed in all of the Ni–Ni pairs at 7.31 Å", "energy_meV_per_magnetic_atom": 0.1}, {"order": "no moments", "energy_meV_per_magnetic_atom": 3.4}]}, "ground_state": {"method": "r²SCAN+rVV10", "program": "dft", "energy_above_hull_meV_per_atom": 7}, "notes_on_the_results": {"notes": ["By their coarse meshes of k-points, the list's energies can be several meV off.", "Only estimates put some other structures of this formula higher, so one may still be lower. They rest partly on a stored DFT result in the DFT code's r²SCAN, shifted by a fit to the scale of the DFT code's r²SCAN+rVV10, and partly on a structure that a learned potential relaxed, and DFT didn't.", "The magnetic order is undecided, since the lowest states are too close to rank with confidence. The values are for one of them. DFT often gives a metal weak moments that the real one lacks, so this one's may not be real.", "This is the lowest state found from nine collinear starts. The list's distances and energies, per Ni, are from rougher runs with fewer k-points, on the structure relaxed from parallel spins. With the two compared states relaxed and with the full k-points, the best other state lies within 0.1 meV per Ni of it."]}}